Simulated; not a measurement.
{"molecule": "HfF(OH)2", "what": "The cross section and rate for the ionisation of fluorodihydroxohafnium by electrons, with its polarisability, in the gas", "formula": "H2FHfO2", "ligands": {"OH": "hydroxo"}, "about": "Each species is calculated as one molecule in vacuum, in its lowest form found. Molecules are chosen to fill series, and some have never been made.", "series": ["The ions of MF(OH)2, in the gas", "The ions of Hf(OH)2X, in the gas", "The ions of HfFX2, in the gas", "The ions of HfFₙ(OH)2, in the gas", "The ions of HfF₃₋ₙ(OH)ₙ, in the gas", "The ions of HfF(OH)ₙ, in the gas"], "method": {"structure": "The lowest form found of the neutral, a doublet, from starts that the learned potential OrbMol-v2 proposed. It was relaxed in ωB97X-D3(BJ), in PySCF.", "cross_section": "The binary-encounter-Bethe (BEB) model of Kim and Rudd (Phys. Rev. A 50, 3954), a formula with no fitted constant, on the binding and kinetic energies of Hartree–Fock orbitals from PySCF 2.15.1. Those are in def2-TZVP. The level with the largest share (100%) of the orbital that ωB97X-D3(BJ)'s ion lacks is moved to ωB97M-V's vertical ionisation energy, as is any that lies above that, and the others keep Hartree–Fock's energies, which are often too deep. The rates depend strongly on those levels, so they're rougher than the peak. It's the total over all the ions that a collision gives, but leaves out excitation followed by autoionisation. Orbitals of like energies are listed together. Atoms beyond Ne have that basis uncontracted, and SBKJC core potentials, after Huo and Kim (Chem. Phys. Lett. 319, 576). Ionisation from those cores is left out.", "on_G₀W₀'s_levels": "The same sum, on ωB97X-D3(BJ)'s orbitals in that basis, with their binding energies from PySCF's G₀W₀ (density-fitted, by analytic continuation), and with no level moved. Each estimates a band of the photoelectron spectrum, without spin–orbit coupling, though beyond about 20 eV a real band often breaks up into satellites. Levels that DFT puts deeper than 40 eV only keep DFT's energies, and are marked so. A level's make-up is Löwdin's, in the free atoms' orbitals. Each spin has levels of its own, which only roughly stand for the ion's multiplets.", "dipole_and_polarisability": "ωB97M-V without its VV10 term, in PySCF, with all electrons in x2c-TZVPPall and diffuse functions. The polarisability is the electronic part alone, from the dipole in small static fields."}, "checks_against_measurements": ["On 1 measured peak cross section of a transition metal's compound, BEB on Hartree–Fock's levels is off by 0.30 Å² (2.0%), but that is too few to judge. BEB on G₀W₀'s levels is off by 9.7%.", "The rates, and the cross sections away from the peak, aren't checked.", "On 23 measured first photoelectron bands of transition metals' compounds (mostly closed shells), G₀W₀ is off by a mean of 0.25 eV (2.6%) and at most 0.7 eV, which passes the limit of 5% that was set beforehand. Their deeper levels aren't checked.", "On 16 measured polarisabilities (of hydrides, halides, three metallocenes and OsO4), ωB97M-V is off by a mean of 0.31 Å³ (3.6%), which passes the limit of 6% that was set beforehand, as do its trends. It had no case like this one, so this counts as unchecked."], "vertical_ionisation_energy_eV": {"ωB97M-V": 7.14, "PBE0-D3(BJ)": 7.24, "r²SCAN-D4": 7.3, "B2GP-PLYP-D3(BJ)": 7.17, "CCSD(T)": 7.15}, "Hartree–Fock_orbitals_[binding_eV,kinetic_eV,electrons]": [[7.5, 23.1, 1, "moved to the ionisation energy"], [13.7, 57.5, 4], [13.9, 56.4, 4], [16.3, 79.1, 4], [17.0, 80.7, 2], [18.4, 56.8, 2], [19.2, 53.4, 2], [35.0, 74.4, 4], [40.2, 100.3, 2], [44.0, 44.5, 1], [45.5, 43.1, 3], [46.0, 49.4, 2], [81.6, 33.1, 2], [559.1, 794.4, 4], [713.9, 1013.4, 2]], "BEB_cross_section_Å²": {"8 eV": 0.156, "10 eV": 0.517, "12 eV": 0.819, "15 eV": 1.36, "20 eV": 2.84, "30 eV": 5.3, "50 eV": 7.51, "70 eV": 8.32, "100 eV": 8.48, "200 eV": 7.28, "500 eV": 4.57, "1000 eV": 2.85}, "its_peak": {"eV": 92, "Å²": 8.5}, "BEB_rate_coefficient_for_Maxwellian_electrons_m³_per_s": {"kT = 2 eV": {"value": 5.3e-16, "with_the_methods'_highest_and_lowest_ionisation_energies": [4.7e-16, 5.3e-16]}, "kT = 3 eV": {"value": 2.6e-15, "with_the_methods'_highest_and_lowest_ionisation_energies": [2.4e-15, 2.6e-15]}, "kT = 5 eV": {"value": 1.2e-14, "with_the_methods'_highest_and_lowest_ionisation_energies": [1.2e-14, 1.2e-14]}, "kT = 10 eV": {"value": 5.6e-14, "with_the_methods'_highest_and_lowest_ionisation_energies": [5.5e-14, 5.6e-14]}}, "on_G₀W₀'s_levels": {"G₀W₀_levels_[binding_eV,kinetic_eV,electrons,make-up]": [[7.0, 23.1, 1, "55% Hf 5d, 42% Hf 6s"], [12.3, 59.4, 6, "90% O 2p"], [12.5, 55.5, 2, "86% O 2p"], [14.3, 79.1, 4, "90% F 2p"], [14.9, 80.3, 2, "83% F 2p"], [16.9, 58.3, 2, "68% O 2p"], [17.7, 54.4, 2, "70% O 2p"], [30.2, 75.2, 4, "73% O 2s"], [34.6, 106.2, 2, "86% F 2s"], [41.0, 43.4, 3, "98% Hf 5p", "DFT's"], [41.5, 44.0, 3, "92% Hf 5p", "DFT's"], [73.3, 33.6, 2, "98% Hf 5s", "DFT's"], [522.8, 793.8, 4, "100% O 1s", "DFT's"], [672.5, 1012.9, 2, "100% F 1s", "DFT's"]], "BEB_cross_section_Å²": {"8 eV": 0.195, "10 eV": 0.572, "12 eV": 0.881, "15 eV": 1.86, "20 eV": 3.84, "30 eV": 6.57, "50 eV": 9.05, "70 eV": 9.86, "100 eV": 9.95, "200 eV": 8.41, "500 eV": 5.22, "1000 eV": 3.24}, "its_peak": {"eV": 87, "Å²": 10.0}, "BEB_rate_coefficient_for_Maxwellian_electrons_m³_per_s": {"kT = 2 eV": 6.4e-16, "kT = 3 eV": 3.3e-15, "kT = 5 eV": 1.6e-14, "kT = 10 eV": 7.1e-14}, "agreement": "Its first level, at 6.98 eV, is 2% below ωB97M-V's vertical ionisation energy without its spin–orbit shift. Its peak is 18% above that on Hartree–Fock's levels, and its rate at kT = 3 eV is 25% above theirs."}, "in_ωB97M-V": {"dipole_moment_D": 2.79, "mean_polarisability_Å³": 8.6}, "atoms_in_ωB97X-D3(BJ)_Å": "Hf 0.000 0.000 0.000; F -0.291 -1.853 0.447; O 1.103 0.421 -1.519; H 1.631 0.727 -2.250; O -0.827 1.355 1.087; H -1.194 2.091 1.566", "run_times": ["ωB97X-D3(BJ) relaxations of a neutral species, with its vibrations, and its single points in four functionals and with spin–orbit coupling, and its ions at that structure, its Hartree–Fock orbitals and its dipole in small fields, in PySCF (6 atoms): 494 s on 4 vCPUs (AMD EPYC).", "ωB97X-D3(BJ) single points of a neutral and its cation, with the neutral's Hartree–Fock orbitals and G0W0 levels, in PySCF (6 atoms): 37 s on 4 vCPUs (AMD EPYC)."]}